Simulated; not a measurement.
{"material": "anatase TiO₂ with 1 N for O and 1 interstitial H in 8 formula units, in the lowest arrangement found, stress-free", "wanted": "its permittivity, soft modes and gap, as a capacitor's dielectric", "series": ["anatase TiO₂ with 1 N for O in 8 formula units, made neutral, in the lowest arrangement found, stress-free: what makes it neutral changes", "anatase TiO₂ with n times 1 N for O and 1 interstitial H, in the lowest arrangement found, stress-free: the share changes"], "method": "Plane-wave PAW DFT in VASP 6.6.1 (a patched build, r10), at 0 K and without spin, in a neutral periodic cell, Ti₈HO₁₅N. It has a cutoff of 600 eV, mostly the GW potentials, a correction for Pulay stress, and 8 k-points, moved a quarter of a step off Γ. The learned potential PET-MAD relaxed all 12 distinct arrangements of the added and missing atoms. It then searched for distortions from 202 shaken starts, and PBEsol relaxed its lowest minimum. The arrangements had two searches, of which the second and longer favoured symmetric ones, and replaced the first only if PBEsol put it 3 meV per formula unit lower. Each functional relaxed the atoms and the lattice itself, and went on downhill wherever a vibration at Γ was unstable, alone or with a strain, whose stiffness was taken from the learned potential. So only distortions with this cell's period were tried. Force constants are by central differences: along all 72 directions in PBEsol, and along the soft and polar ones (16 in r²SCAN+rVV10 and 18 in the LDA) in the others, with PBEsol's between the rest. Optical permittivities and Born charges are by perturbation theory, which VASP doesn't have for meta-GGAs. So each permittivity that is labelled r²SCAN+rVV10 has that functional's structure and forces, but PBEsol's optical part and Born charges on that structure. For fields of 1 MV/cm, the atoms are relaxed at fixed strain under the field's forces on their zero-field Born charges, with the symmetry that the field leaves. Gaps are on a finer mesh through Γ. A hybrid's is for the r²SCAN+rVV10 structure, as PBEsol's gap there plus the hybrid's change from it on a coarse mesh. The dielectric-dependent hybrid is PBE0 with its share of exact exchange set to 1 over PBEsol's mean optical permittivity there.", "definitions": "Permittivities are relative and at fixed strain, for one domain with classical ions at 0 K, and have no part from moving walls, hopping defects or carriers. a, b and c are the conventional axes of the ideal anatase structure, as this cell deforms them. Where it shears them, values along a, b and c are along the three perpendicular directions that lie nearest to them. A mean is a third of the trace. A numerical range is for every force constant being 0.1 eV/Å² stiffer or softer, and a permittivity is given as over a value where a direction that carries a dipole is too flat to resolve. The permittivity between two fields is the change in electric displacement over the change in field, each applied to the relaxed cell. An axis's soft mode is the lowest transverse vibration that gives at least a tenth of the ions' permittivity along it, or else the one that gives most. Where several give about a tenth, a slight change in the forces can change which that is. A negative frequency is an imaginary one. A polar distortion is one that allows a polarisation which the ions on their ideal sites wouldn't, and may be only a dopant's off-centring. Shifts are from the nearest ideal sites, less the anions' mean shift. Their polarisation has no part from the electrons, and includes that of the atoms that move around a dopant or vacancy, which isn't ferroelectricity. Space groups hold within 0.012 Å, and coordinations are Hoppe's effective ones. A cell's framework is the bonds of the cations on Ti's sites, up to 1.3 times each one's mean length. The cell counts as its phase while it keeps most of the ideal framework's bonds, gains few others, and keeps roughly its shape, so it may be tilted, distorted, or rebuilt around a dopant.", "known_errors": ["Against measurements, where the first method is judged by marks that were set beforehand. In these checks alone, a cell with any polar distortion counts as having a 1/ε of 0, since none of the measured crystals is ferroelectric.", "1/ε of rutile, anatase, SnO₂ and GeO₂ at room temperature, in r²SCAN+rVV10, PBEsol and the LDA: 7 values are off by a mean 27%, 31% and 21%, or with signs −23%, −31% and −19% (mark 20%). That misses.", "1/ε of rutile, titanates and BaZrO₃ under 50 K, in r²SCAN+rVV10, PBEsol and the LDA: 6 values are off by a mean 32%, 49% and 31%, or with signs −27%, −49% and −2.7% (mark 20%). That misses.", "1/ε between undoped oxides or their axes, in r²SCAN+rVV10, PBEsol and the LDA: 20 changes are off by 23%, 24% and 26% of their mean size (mark 50%); the sign is right in 20, 20 and 20 of 20 (mark 80%). That passes. Scored again afterwards, with each polar cell's own permittivity: 20 changes are off by 24%, 26% and 26% of their mean size; the sign is right in 20, 19 and 20 of 20.", "1/ε with doping or alloying, in rutile, perovskites and MgO, where Al in rutile has only a sign, in r²SCAN+rVV10, PBEsol and the LDA: 7 changes are off by 132%, 122% and 136% of their mean size (mark 50%); the sign is right in 8, 5 and 7 of 10 (mark 80%). That misses. Scored again afterwards, with each polar cell's own permittivity: 7 changes are off by 62%, 72% and 63% of their mean size; the sign is right in 8, 6 and 7 of 10.", "SrTiO₃'s permittivity between ±1 MV/cm at room temperature, from a fit that is probably extrapolated, and which of two directions in rutile a field lowers more, in r²SCAN+rVV10, PBEsol and the LDA: 1 value is off by 39%, 54% and 17%, or with signs 39%, 54% and 17% (mark 30%); the sign is right in 1, 1 and 1 of 1 (mark 100%). That misses.", "Undoped oxides' soft modes at room temperature, in r²SCAN+rVV10, PBEsol and the LDA: 11 values are off by a mean 17%, 27% and 15%, or with signs −14%, −27% and −9% (mark 15%). That misses.", "Undoped oxides' lattice constants at room temperature, in r²SCAN+rVV10, PBEsol and the LDA: 12 values are off by a mean 0.2%, 0.3% and 1.2%, or with signs −0.2%, −0.3% and −1.2% (mark 0.5%). That passes.", "Undoped oxides' optical permittivity, which for the first method is PBEsol's on its structure, in r²SCAN+rVV10, PBEsol and the LDA: 7 values are off by a mean 15%, 16% and 15%, or with signs 15%, 16% and 15% (mark 10%). That misses.", "Undoped oxides' gaps, mostly optical ones, in HSE06, the dielectric-dependent hybrid, r²SCAN+rVV10, PBEsol and the LDA: 18 values are off by a mean 8%, 6%, 29%, 42% and 40%, or with signs −2.6%, 3.0%, −29%, −42% and −40% (mark 10%); 11 changes are off by 38%, 20%, 38%, 48% and 43% of their mean size (mark 50%); the sign is right in 10, 11, 10, 9 and 10 of 11 (mark 80%). That passes.", "A ferroelectric cell's permittivity is that of one frozen domain. So a dopant or strain that makes it more polar can lower it here, and yet raise it at room temperature, by bringing the Curie point nearer. No such permittivity has a check against measurements.", "A finer k-mesh moved a soft mode's force constant by up to 0.1 eV/Å² in rutile, anatase and SrTiO₃, which is about 3% of a permittivity of 100, and 30% of one of 1,000. Equivalent axes can differ by as much. Four cases were repeated whole on finer meshes, which moved their gaps by under 1%.", "In the first 63 repeats in Quantum ESPRESSO, with other potentials, PBEsol's 1/ε differed by a median 3%. Soft crystals differed more: KTaO₃'s permittivity was about 330 here and 2,500 there, and BaO's 109 and 75.", "A doped cell is one arrangement, and not an average over them. So the arrangement, and the cell's shape, can decide the sign of a change, and of a trend with the share.", "The learned potential slightly favours polar forms. Of the first 135 cells that were searched again from another seed, two ended lower, by 1 and 4 meV per formula unit. "], "static_permittivity_along_a_b_c": {"r²SCAN+rVV10": [61.2, 53.1, 27.7], "PBEsol": [66.2, 56.5, 29.4], "LDA": [53.5, 48.9, 27.2]}, "mean_static_permittivity": {"r²SCAN+rVV10": 47.3, "PBEsol": 50.7, "LDA": 43.2}, "optical_permittivity_along_a_b_c": {"PBEsol on the r²SCAN+rVV10 structure": [7.13, 6.97, 6.34], "PBEsol": [7.11, 6.95, 6.33], "LDA": [7.18, 7.03, 6.34]}, "along a (the most polarisable axis in PBEsol)": {"static_permittivity's_numerical_range": {"r²SCAN+rVV10": [60.3, 62.3], "PBEsol": [64.9, 67.5], "LDA": [52.8, 54.2]}, "permittivity_between_fields_of_±1_MV_per_cm": {"r²SCAN+rVV10": 60.5, "PBEsol": 65.1, "LDA": 53.1}, "polarisation_gained_in_each_field_uC_per_cm2": {"r²SCAN+rVV10": [5.27, 5.27], "PBEsol": [5.67, 5.67], "LDA": [4.61, 4.61]}, "energy_stored_in_each_field_J_per_cm3": {"r²SCAN+rVV10": [2.61, 2.61], "PBEsol": [2.8, 2.8], "LDA": [2.29, 2.29]}}, "soft_mode_along_a_b_c_per_cm": {"r²SCAN+rVV10": [199, 209, 334], "PBEsol": [187, 202, 321], "LDA": [247, 210, 342]}, "its_share_of_the_ions'_permittivity": {"r²SCAN+rVV10": [0.12, 0.13, 0.8], "PBEsol": [0.12, 0.16, 0.78], "LDA": [0.44, 0.12, 0.68]}, "the_cell's_lowest_and_highest_optical_vibration_per_cm": {"PBEsol": [67, 3210]}, "gap_eV": {"r²SCAN+rVV10": 2.34, "PBEsol": 1.95, "LDA": 1.92, "HSE06": 3.41, "dielectric-dependent hybrid": 3.23}, "dielectric-dependent_hybrid's_share_of_exact_exchange": 0.147, "space_group": {"r²SCAN+rVV10": "Cm, whose arrangement is itself polar", "PBEsol": "Cm, whose arrangement is itself polar", "LDA": "Cm, whose arrangement is itself polar"}, "a_b_c_A": {"r²SCAN+rVV10": [3.794, 3.767, 9.552], "PBEsol": [3.786, 3.762, 9.577], "LDA": [3.756, 3.732, 9.489]}, "angles_deg": {"r²SCAN+rVV10": [89.6, 90.0, 90.0], "PBEsol": [89.5, 90.0, 90.0], "LDA": [89.5, 90.0, 90.0]}, "volume_per_formula_unit_A3": {"r²SCAN+rVV10": 34.13, "PBEsol": 34.1, "LDA": 33.25}, "mean_polar_shift_of_Ti_along_a_b_c_A": {"r²SCAN+rVV10": [0.0, -0.021, 0.004], "PBEsol": [0.0, -0.022, 0.005], "LDA": [0.0, -0.018, 0.004]}, "polarisation_of_the_ions'_shifts_by_formal_charges_uC_per_cm2": {"r²SCAN+rVV10": 3.8, "PBEsol": 3.9, "LDA": 3.2}, "what_explains_them_in_r²SCAN+rVV10": {"by_element": {"Ti": {"mean_bond_A": 1.952, "shortest_bond_A": 1.878, "coordination": 5.9, "largest_shift_A": 0.05, "mean_PBEsol_born_charge_along_a_b_c_e": [6.45, 6.51, 5.61]}, "O": {"largest_shift_A": 0.22, "mean_PBEsol_born_charge_along_a_b_c_e": [-3.13, -3.42, -2.84]}, "N": {"largest_shift_A": 0.41, "mean_PBEsol_born_charge_along_a_b_c_e": [-4.81, -1.3, -2.64]}, "H": {"mean_bond_A": 1.027, "shortest_bond_A": 1.027, "coordination": 1.0, "largest_shift_A": 0.46, "mean_PBEsol_born_charge_along_a_b_c_e": [0.25, 0.53, 0.37]}}, "framework's_bonds": {"ideal": 48, "lost": 0, "new": 0}, "valence_edge": {"over_the_mean_potential_at_the_oxygen_cores_eV": 122.55, "elements'_shares": {"O": 0.47, "N": 0.4, "Ti": 0.12}}, "conduction_edge": {"over_the_mean_potential_at_the_oxygen_cores_eV": 124.89, "elements'_shares": {"Ti": 0.97}}}, "changes": {"from": "anatase TiO₂, stress-free", "1000 over the mean static permittivity": {"r²SCAN+rVV10": 0.1, "PBEsol": 0.4, "LDA": 0.8, "methods_agree_on_the_sign": "too close to tell"}, "the permittivity between fields of ±1 MV/cm along the most polarisable axis": {"r²SCAN+rVV10": 3.2, "PBEsol": 2.5, "LDA": 0.0, "methods_agree_on_the_sign": "too close to tell"}, "the gap, in eV": {"r²SCAN+rVV10": -0.21, "PBEsol": -0.19, "LDA": -0.19, "HSE06": -0.28, "dielectric-dependent hybrid": -0.27, "methods_agree_on_the_sign": "yes"}}, "r²SCAN+rVV10_structure": {"cell_A": [[3.794, 3.767, 0.014], [3.794, -3.767, -0.014], [0.0, -0.035, -9.552]], "fractional_positions": {"Ti": "0.9935 0.5035 0.4988; 0.4965 0.0065 0.4988; 0.2472 0.2492 0.2484; 0.9964 0.0036 0.0003; 0.2435 0.7565 0.7505; 0.7420 0.2580 0.7515; 0.7508 0.7528 0.2484; 0.4951 0.5049 0.0024", "O": "0.9911 0.4926 0.2909; 0.9855 0.5140 0.7085; 0.9934 0.0066 0.7900; 0.5074 0.0089 0.2909; 0.2465 0.2543 0.0427; 0.2246 0.2190 0.4576; 0.4860 0.0145 0.7085; 0.0054 0.9946 0.2050; 0.2452 0.7548 0.9594; 0.4937 0.5063 0.7970; 0.7281 0.2719 0.5441; 0.7457 0.7535 0.0427; 0.7810 0.7754 0.4576; 0.7462 0.2538 0.9599; 0.4929 0.5071 0.2114", "N": "0.3031 0.6969 0.5388", "H": "0.4393 0.5607 0.5377"}}, "run_times": ["a search with the learned potential PET-MAD (25 atoms): 100 s on 16 vCPUs (AMD EPYC).", "a search with the learned potential PET-MAD (25 atoms): 179 s on 32 vCPUs (AMD EPYC).", "PBEsol relaxation in VASP, 2 runs (25 atoms): 161 to 290 s each on 16 vCPUs (AMD EPYC).", "PBEsol forces on displaced atoms in VASP, 4 runs (25 atoms): 925 to 1,264 s each on 16 vCPUs (AMD EPYC).", "r²SCAN+rVV10 relaxation in VASP (25 atoms): 1,250 s on 16 vCPUs (AMD EPYC).", "PBEsol permittivity and Born charges by perturbation theory in VASP, 2 runs (25 atoms): 543 to 610 s each on 16 vCPUs (AMD EPYC, Intel Xeon).", "r²SCAN+rVV10 forces on displaced atoms in VASP, 3 runs (25 atoms): 609 to 987 s each on 16 vCPUs (AMD EPYC).", "r²SCAN+rVV10 relaxation under constant forces in VASP (25 atoms): 513 s on 16 vCPUs (AMD EPYC).", "r²SCAN+rVV10 levels on a fine mesh in VASP (25 atoms): 551 s on 16 vCPUs (AMD EPYC).", "PBEsol relaxation under constant forces in VASP (25 atoms): 160 s on 16 vCPUs (AMD EPYC).", "PBEsol levels on a fine mesh in VASP, 2 runs (25 atoms): 251 to 267 s each on 16 vCPUs (AMD EPYC).", "LDA relaxation in VASP (25 atoms): 140 s on 16 vCPUs (Intel Xeon).", "LDA forces on displaced atoms in VASP, 2 runs (25 atoms): 193 to 720 s each on 16 vCPUs (AMD EPYC).", "LDA permittivity and Born charges by perturbation theory in VASP (25 atoms): 566 s on 16 vCPUs (Intel Xeon).", "LDA relaxation under constant forces in VASP (25 atoms): 155 s on 16 vCPUs (AMD EPYC).", "LDA levels on a fine mesh in VASP (25 atoms): 191 s on 16 vCPUs (AMD EPYC).", "HSE06 single point in VASP (25 atoms): 755 s on 32 vCPUs (AMD EPYC).", "dielectric-dependent hybrid single point in VASP (25 atoms): 462 s on 32 vCPUs (Intel Xeon)."]}